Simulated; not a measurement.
{"formula": "SrZnIn", "space_group": "P-6m2", "property": "optical response and colour of a metal", "method": {"name": "r²SCAN", "program": "dft", "known_error": "In our tests on 21 metals, its reflectance near 633 nm missed the measured one by 4 percentage points in the median, but by 19 to 28 in copper, TiN and AuAl₂, and in an earlier test by 38 in VN."}, "notes": ["The spectrum is that of independent particles, without local fields or spin–orbit coupling. The free electrons' damping isn't calculated, but taken as 0.1 eV. The transitions between bands are smeared by 0.1 eV, and their lifetimes, which would smooth peaks and dips, are left out.", "A reflectance is a flat surface's at normal incidence, and the colour is that of its mirror reflection in daylight. They and ε are means over polarisations. The film is free-standing and has that mean ε, and the sunlight is AM1.5G. The sphere is far smaller than the wavelength, and a value for a range is a mean over photon energy. The dip is the lowest clear local minimum from 390 to 750 nm, and its place is only rough.", "The lowest plasmon is taken as the first energy at which ε₁ rises through zero with an ε₂ under 2, or under 5 if that zero is sharp. The strongest peak of energy loss can lie far higher. Over 8 eV ε₁ often grazes zero, so the plasmon can be many eV wide, and another zero could have counted. Its energy hasn't been tested against measurement."], "values": {"unscreened_plasma_energy_of_free_electrons_eV": 4.7, "least_unscreened_plasma_energy_over_polarisations_eV": 3.61, "polarisation_of_plasmon_and_onset": "along c", "lowest_plasmon_eV": 10.83, "interband_onset_eV": null, "reflectance_percent": {"450 nm": 34, "550 nm": 54, "633 nm": 67, "650 nm": 69}, "permittivity_at_633_nm": {"ε1": -9.9, "ε2": 14}, "dip_in_reflectance": {"wavelength_nm": 430, "reflectance_percent": 34}, "interband_ε2": {"0.5 eV": 7.9, "0.75 eV": 19, "1 eV": 28, "1.25 eV": 25, "1.5 eV": 20, "2 eV": 13, "3 eV": 9.1, "5 eV": 4.1}, "plasmonic_quality_−ε1/ε2_at_633_nm": 0.69, "colour_CIELAB": {"L*": 79, "a*": 5, "b*": 21, "C*": 22}, "sunlight_absorbed_by_an_opaque_piece_percent": 38, "daylight_through_a_10_nm_film_percent": 42, "width_of_hyperbolic_range_eV": 0.0, "absorption_of_a_small_sphere_in_water_um2_per_um3": {"400 to 700 nm": 29, "700 to 1350 nm": 4.7}, "mean_interband_ε2_from_800_to_2500_nm": 21}, "structure": {"cell": {"a": 4.823, "c": 4.081}, "sites": [["Sr", "1a", 0, 0, 0], ["Zn", "1d", "1/3", "2/3", 0.5], ["In", "1f", "2/3", "1/3", 0.5]], "relaxed_in": "r²SCAN", "starting_structure": "a calculated one from the Alexandria database"}, "ground_state": {"method": "r²SCAN", "program": "dft", "energy_above_hull_meV_per_atom": 20, "magnetic_order": "none"}, "notes_on_the_results": {"notes": ["The free electrons' plasma energy is 4.70 eV (3.6 across c and 6.3 along c). The plasmon is given for light polarised along c, where the crystal conducts best. That polarisation's ε₁ first rises through zero at 2.28 eV, but with an ε₂ of 3.4 that is too damped to count as a plasmon. With such a loss a zero counts only if its width is under a fifth of its energy, and this one's width is 0.95 eV. The lowest zero that is sharp, or has little loss, is the plasmon at 10.83 eV.", "Up to 8 eV, the mean ε₂ of the transitions between bands has local peaks of 28 at 1.0 eV and 12 at 3.2 eV. For light polarised along c, the ε₂ of the transitions between bands is already over 1 at 0.3 eV, the lowest energy that is looked at, so no onset is given. A clear window, in which it stays under 1 just above the plasmon, is looked for only where the plasmon lies under 5 eV.", "At 633 nm, depending on the polarisation, it reflects 68% across c and 66% along c, a contrast of 3 points by the unrounded values.", "Between 0.5 and 5 eV, a small sphere of it in water absorbs with its most prominent peak at 1.99 eV, where its cross-section for each volume is 37 μm² per μm³ and ε is −3.4 + 2.3i for the polarisation that absorbs most. By 5 eV that cross-section has risen further, to 112. The sphere's plasmon needs ε₁ near −3.5 and a small ε₂.", "From 4.62 eV to 5.30 eV, ε₁ is negative for one polarisation and positive for another, and that is the widest of several such stretches. But to count as hyperbolic it has to be larger in size than ε₂ in both, and no such range is 0.05 eV wide. Within that stretch it comes nearest at 5.00 eV, where ε is −3.7 + 4.0i across c and 0.22 + 4.4i along c.", "The remaining notes are on the crystal's structure and ground state.", "Another structure of this formula, one from OQMD in space group Pnma, lies 16 meV per atom below the crystal."]}, "run_times": {"this_property": ["r²SCAN single point with independent-particle optics (3 atoms, 891 k-points, 48 bands, k·p interpolation between the k-points): 27 s on 4 vCPUs (AMD EPYC)."]}}